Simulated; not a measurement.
{"material": "amorphous La₅₅Al₄₅ oxynitride with 27% N", "family": "amorphous high-κ oxides", "design": {"base": "Al", "second": "La", "second_percent": 55, "third": null, "third_percent": 0, "fourth": null, "fourth_percent": 0, "nitrogen": 27}, "nominal_atomic_percent": {"Al": 19.38, "La": 23.69, "N": 15.37, "O": 41.56}, "method": "One cell of this glass, which learned potentials quenched from the melt and DFT then relaxed. One cell's values scatter about the glass's. Springs kept the hot anions from pairing. So fast a quench leaves more disorder than a real glass has, and the composition may really crystallise or unmix. VASP then calculated the cells in r²SCAN+rVV10 at one k-point, without spin. A cell counts as relaxed if no force is over 0.15 eV/Å. A learned potential proposes how the ions follow a strain or a field, and directions in which it slides are pinned. That can leave one cell's modulus a fifth too high. The moduli are Voigt's averages, an upper bound. Neighbours are counted within 1.32 times the cation's usual distance to its three nearest anions, and their means are over the cations. The mean bond length averages each kind of bond's median. The formation energy is from the elements' crystals and molecules, whose runs had their own cutoff and k-meshes, with no correction. The electrons' responses are plain r²SCAN's. The spectrum is of independent electrons on a finer mesh, with the empty bands raised by HSE06's shift. Tauc's line is fitted where α is 30,000 to 200,000 per cm, and no gap is given where it ends well below the cells' lowest transitions. The index is at 633 nm, from ε∞ in a finite field, with that spectrum's dispersion.", "check_against_measurements": {"summary": "Against measurements on dense films and bulk glasses of oxides and oxynitrides, this method's mean error, and its root-mean-square error in a change, were: density 1% low and 5% (45 cases); Young's modulus 18% low and 21% (29 cases); index 1% high and 3% (34 cases); dielectric constant κ 3% low and 37% (76 cases); Tauc gap 13% low and 23% (31 cases, and 1 with no value). Over amorphous materials of all sorts, they were 1% high and 2% for 50 bond lengths, and 1% high and 13% for 53 coordination numbers. No formation energy or thermal conductivity was compared.", "properties": {"density": {"bar": "met", "least_change_taken_as_resolved": "12%"}, "Young's modulus": {"bar": "missed, with an error in a change of 21% (23% among films), against a bar of 11% and 64% for predicting no change", "least_change_taken_as_resolved": "26%"}, "refractive index": {"bar": "missed, with an error in a change of 4.1% among films, against a bar of 3.5% and 19% for predicting no change", "least_change_taken_as_resolved": "7%"}, "dielectric constant κ": {"bar": "missed, with an error in a change of 37% (45% among films), against a bar of 15% and 90% for predicting no change", "least_change_taken_as_resolved": "57%"}, "Tauc gap": {"bar": "missed, with an error in a change of 23%, against a bar of 9% and 39% for predicting no change", "least_change_taken_as_resolved": "26%"}, "mean bond length": {"bar": "missed, with an error in a change of 2.7% among films, against a bar of 2% and 22% for predicting no change", "least_change_taken_as_resolved": "4%"}, "mean coordination number": {"bar": "missed, with an error in a change of 13% (15% among films), against a bar of 10% and 69% for predicting no change", "least_change_taken_as_resolved": "17%"}}}, "known_limit": "In the comparison with measurements, five of nine films with much La or Zr had a calculated κ of 1.6 to 1.8 times the measured one, though two of LaLuO₃ had a third too little. So a rise in κ that comes from adding either may not be real.", "atoms_in_the_cell": {"Al": 20, "La": 24, "N": 16, "O": 42}, "density_g_per_cm3": 5.106, "youngs_modulus_gpa": 85.858, "mean_coordination": 5.25, "mean_bond_length_angstrom": 2.271, "formation_energy_ev_per_atom": -2.903, "static_dielectric_constant": 21.158, "refractive_index": 2.076, "tauc_gap_ev": 3.63, "bulk_modulus_gpa": 95.536, "shear_modulus_gpa": 31.794, "electronic_dielectric_constant": 4.132, "hse06_gap_between_levels_at_gamma_ev": 3.387, "failures": [], "structure_from_the_learned_potential": {"cubic_cell_side_angstrom": 11.578, "positions_angstrom": {"Al": [[7.127, 10.602, 1.348], [2.992, 7.457, 10.88], [2.859, 10.167, 0.442], [3.152, 4.739, 1.343], [4.206, 11.333, 2.72], [6.469, 6.981, 5.278], [0.455, 1.191, 5.969], [5.38, 9.698, 10.287], [10.24, 11.575, 0.916], [0.331, 9.131, 10.471], [8.794, 7.098, 7.135], [0.011, 3.108, 7.697], [10.501, 3.786, 4.564], [8.198, 5.087, 5.712], [3.719, 1.109, 5.459], [8.976, 4.301, 8.767], [10.177, 10.998, 4.15], [6.801, 9.173, 7.47], [5.396, 0.237, 8.02], [2.763, 1.718, 8.196]], "La": [[11.194, 7.757, 5.026], [2.979, 4.336, 9.885], [4.767, 6.926, 8.198], [1.149, 1.657, 2.172], [6.738, 10.663, 4.682], [5.695, 3.253, 7.498], [1.901, 10.386, 7.025], [3.408, 7.568, 4.642], [10.422, 3.815, 11.529], [0.545, 9.206, 2.001], [0.702, 6.752, 8.198], [0.623, 5.561, 2.497], [4.33, 1.389, 0.011], [9.905, 9.99, 7.917], [8.354, 2.106, 2.357], [6.64, 4.605, 11.531], [8.62, 7.666, 10.619], [8.79, 1.376, 6.457], [5.264, 7.992, 1.472], [8.56, 7.486, 2.798], [0.496, 0.708, 10.107], [7.992, 1.178, 10.192], [5.255, 4.274, 3.772], [2.295, 4.087, 5.695]], "N": [[2.966, 4.865, 3.185], [11.238, 11.073, 5.77], [3.704, 0.467, 7.247], [0.993, 1.484, 7.771], [5.823, 10.165, 8.627], [8.359, 6.896, 5.257], [8.274, 3.003, 0.007], [2.675, 6.597, 9.326], [3.535, 9.702, 2.122], [7.843, 7.949, 8.412], [11.018, 2.725, 5.948], [1.803, 8.737, 11.45], [5.666, 8.322, 6.19], [8.632, 0.433, 4.274], [8.458, 0.101, 0.86], [10.967, 1.622, 0.356]], "O": [[5.842, 0.061, 2.012], [7.926, 3.012, 8.256], [4.127, 10.734, 10.943], [11.077, 11.424, 2.572], [7.14, 9.307, 2.615], [3.445, 6.372, 0.663], [8.707, 3.76, 4.746], [3.564, 5.934, 6.172], [10.858, 7.864, 9.89], [0.679, 10.049, 8.96], [1.013, 4.558, 7.702], [7.332, 6.741, 0.873], [6.426, 5.18, 5.907], [8.026, 10.196, 6.607], [6.642, 9.565, 11.544], [4.671, 8.076, 10.546], [1.375, 7.638, 3.49], [5.279, 4.916, 9.263], [10.802, 3.435, 2.829], [5.633, 1.447, 9.388], [1.533, 4.181, 0.706], [9.026, 5.309, 7.297], [1.666, 8.21, 6.329], [11.372, 5.356, 4.726], [1.968, 1.36, 5.01], [9.663, 0.479, 8.727], [10.896, 10.19, 11.519], [4.384, 2.749, 5.32], [4.288, 3.769, 0.371], [4.416, 11.401, 4.479], [2.65, 1.865, 9.977], [5.674, 6.8, 3.681], [10.614, 7.178, 1.751], [3.429, 1.277, 2.212], [3.382, 3.315, 7.807], [10.543, 3.481, 9.095], [1.785, 11.578, 0.51], [8.763, 5.388, 10.14], [6.643, 3.652, 2.191], [10.403, 7.802, 7.12], [6.457, 0.964, 6.729], [10.068, 9.252, 3.674]]}}, "structure_relaxed_by_dft": {"cubic_cell_side_angstrom": 11.575, "positions_angstrom": {"Al": [[7.098, 10.628, 1.339], [2.975, 7.434, 10.922], [2.841, 10.161, 0.457], [3.135, 4.664, 1.324], [4.215, 11.355, 2.716], [6.459, 6.96, 5.258], [0.472, 1.188, 5.961], [5.318, 9.704, 10.281], [10.233, 11.555, 0.913], [0.32, 9.095, 10.493], [8.782, 7.08, 7.108], [0.03, 3.097, 7.706], [10.53, 3.802, 4.557], [8.194, 5.075, 5.692], [3.739, 1.111, 5.472], [8.986, 4.303, 8.738], [10.162, 11.023, 4.157], [6.78, 9.146, 7.444], [5.41, 0.204, 8.034], [2.763, 1.717, 8.223]], "La": [[11.197, 7.762, 4.998], [2.955, 4.347, 9.876], [4.793, 6.933, 8.211], [1.15, 1.694, 2.133], [6.75, 10.693, 4.688], [5.689, 3.242, 7.495], [1.935, 10.433, 7.063], [3.437, 7.663, 4.69], [10.428, 3.809, 11.525], [0.548, 9.242, 2.017], [0.756, 6.786, 8.149], [0.665, 5.578, 2.48], [4.404, 1.395, 0.008], [9.953, 9.986, 7.854], [8.361, 2.128, 2.365], [6.646, 4.631, 11.518], [8.628, 7.662, 10.563], [8.808, 1.389, 6.475], [5.267, 7.99, 1.468], [8.555, 7.514, 2.787], [0.481, 0.685, 10.101], [8.054, 1.191, 10.218], [5.224, 4.271, 3.752], [2.294, 4.088, 5.692]], "N": [[2.906, 4.713, 3.164], [11.205, 11.096, 5.776], [3.733, 0.499, 7.263], [1.004, 1.468, 7.766], [5.728, 10.079, 8.585], [8.343, 6.885, 5.236], [8.268, 3.029, 0.011], [2.672, 6.615, 9.338], [3.583, 9.714, 2.118], [7.791, 7.902, 8.379], [11.082, 2.749, 5.935], [1.787, 8.707, 11.496], [5.645, 8.315, 6.153], [8.62, 0.479, 4.292], [8.452, 0.116, 0.875], [10.919, 1.612, 0.319]], "O": [[5.837, 0.127, 1.991], [7.923, 3.016, 8.235], [4.039, 10.747, 10.889], [11.038, 11.45, 2.58], [7.11, 9.332, 2.599], [3.409, 6.318, 0.688], [8.746, 3.749, 4.747], [3.531, 5.957, 6.172], [10.887, 7.809, 9.878], [0.692, 10.02, 8.99], [1.018, 4.555, 7.775], [7.338, 6.779, 0.844], [6.418, 5.157, 5.9], [8.011, 10.175, 6.616], [6.588, 9.635, 11.524], [4.644, 8.077, 10.611], [1.417, 7.655, 3.495], [5.279, 4.911, 9.252], [10.821, 3.457, 2.819], [5.686, 1.38, 9.426], [1.516, 4.139, 0.651], [9.033, 5.298, 7.269], [1.683, 8.289, 6.325], [11.412, 5.367, 4.71], [1.993, 1.323, 5.022], [9.689, 0.439, 8.756], [10.834, 10.142, 11.509], [4.413, 2.745, 5.328], [4.3, 3.749, 0.356], [4.435, 11.417, 4.476], [2.647, 1.85, 10.002], [5.658, 6.779, 3.662], [10.63, 7.205, 1.836], [3.417, 1.275, 2.182], [3.38, 3.307, 7.822], [10.518, 3.432, 9.083], [1.671, 11.482, 0.593], [8.764, 5.388, 10.108], [6.673, 3.724, 2.204], [10.388, 7.777, 7.099], [6.479, 0.933, 6.748], [10.039, 9.281, 3.703]]}}, "run_times": ["melt and quench on the learned potential PET-MAD-S 1.6 (with VASP's single points, to correct its pressure), 6 runs (100 to 102 atoms): 6,630 to 7,653 s each on 4 vCPUs (AMD EPYC).", "r²SCAN+rVV10 relaxation in VASP, 6 runs (100 to 102 atoms): 442 to 1,111 s each on 16 vCPUs (AMD EPYC, Intel Xeon).", "r²SCAN response to a field in VASP, 4 runs (100 to 102 atoms): 1,927 to 4,717 s each on 16 vCPUs (AMD EPYC, Intel Xeon).", "r²SCAN+rVV10 force constants in VASP, 4 runs (100 to 102 atoms): 806 to 1,756 s each on 16 vCPUs (AMD EPYC, Intel Xeon).", "r²SCAN+rVV10 elastic constants in VASP, 6 runs (100 to 102 atoms): 2,062 to 4,326 s each on 16 vCPUs (AMD EPYC).", "HSE06 levels in VASP, 4 runs (100 to 102 atoms): 271 to 478 s each on 16 vCPUs (AMD EPYC, Intel Xeon).", "r²SCAN optical spectrum in VASP, 4 runs (100 to 102 atoms): 1,029 to 1,583 s each on 16 vCPUs (AMD EPYC, Intel Xeon)."]}